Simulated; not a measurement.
{"step": "CH3CHCH2* → CH2CHCH2* + H*", "face": "CoSi₂(110)", "about": "Part of a network of reactions for the thermal atomic layer deposition of CoSi2 on itself. The slab was cut from the crystal at rev-vdW-DF2's lattice (a = 5.349 Å), and is 7.6 Å thick, with its lowest 60% of atoms held and Co and Si outermost. In rev-vdW-DF2 its surface energy is 16% above that of the lowest face that was tried, (111), at chemical potentials midway between those of the film's equilibria with its two neighbouring solids. In rev-vdW-DF2's tests of this slab with Cl, CO and an adatom, a finer k-mesh than the energies' moved an energy of adsorption by up to 0.03 eV (1.8%), a wider cell (where the site was the same) by 0.02 eV (1.3%), and more held layers by 0.03 eV (1.8%), where the percentages are of those energies' mean size.", "method": "Plane-wave PAW DFT in our DFT code. rev-vdW-DF2 made the structures and vibrations, from starts that learned potentials proposed, and r²SCAN+rVV10, optB88-vdW and RPBE are single points on those structures. optB88-vdW is close kin to rev-vdW-DF2, so their agreement shows little, and RPBE has no dispersion, so it binds large fragments too weakly. A star marks what is adsorbed. Each fragment is alone in its cell on a clean face, where a film that grows is crowded and rough. Energies are electronic, with no zero-point energy unless they say so. The slab is Co30Si60, with its lowest 54 atoms held, in a cell of 1.21 nm² by 25 Å, with a dipole correction. Its k-mesh is 2×2 shifted for structures and 3×3 shifted for energies, which are extrapolated from a Gaussian smearing of 0.2 eV. Each energy had a search for lower electronic states. rev-vdW-DF2's also tested for a magnet, and the other methods have spin only where it found one. Wavenumbers are with the slab held still, so by the reduced mass the stretch of a bond to one of its atoms is too low, by up to about half where that atom is much the lighter. Reactants and products are each at their lowest found, and apart, from runs that aren't among those timed here. Free molecules and solids were relaxed in rev-vdW-DF2 too, in cells and meshes of their own, and each method has one cutoff for them and the slab. Atoms count as bonded within 1.22 times the sum of their covalent radii plus 0.1 Å, and hollows of different stacking aren't told apart.", "search": "The learned potential PET-MAD began 18 scans and 40 guesses with the bonds half made, and refined the lowest, which it also tried at 24 other places. Another learned potential climbed from 32 copies of the lowest tops. DFT tried 3 of the lowest paths, and a lower one may exist. Moves between sites and conformers are taken to be faster than the step. One calculator jumped between all these structures, which is the likely cause of any warning on its trajectory's energy.", "known_errors": ["Against 15 barriers of small molecules on Ru, Rh, Ir and NiAl, derived from measurements (three are those of functionals that match molecular beams, one of them RPBE), the mean absolute error was 0.41 eV (46% of the mean size) in rev-vdW-DF2, 0.50 (55%) in r²SCAN+rVV10, 0.35 (39%) in optB88-vdW and 0.16 (18%) in RPBE. On average rev-vdW-DF2 put the 7 from the gas 0.56 eV (77%) too low, the 5 splittings on the surface 0.29 eV (31%) too low and the 3 recombinations 0.28 eV (22%) too high. In rev-vdW-DF2, 29 differences between them of over 0.2 eV (0.87 on average) were 58% off, and 86% had the right sign. So rev-vdW-DF2 missed our pass mark (0.2 eV and 25%, with differences under 50% off and 85% right in sign). RPBE met it. Trends between faces are barely tested. No measured case had a halogen, a precursor or a large ligand, or was on Mo or a silicide.", "A random 162 steps were searched again on PET-MAD alone, about three times as hard and from another seed. In rev-vdW-DF2 its top was over 0.1 eV lower (about 14% of a typical barrier) in 24, and that much higher in 11. Only 10 of the lower ones were converged saddles that lead to the products, and those were at most 0.5 eV lower.", "As a test of the program alone, VASP made r²SCAN+rVV10 single points on the same structures for 1099 steps of smaller fragments without spin. Its barriers differed from our DFT code's by a mean 0.004 eV (0.6% of their mean size), and by at most 0.03."], "outcome": "The top is a saddle that was converged on DFT's forces, with a negative curvature along its mode. DFT relaxations from its two sides gave the structures before and after it. Those could stop at 0.05 eV/Å, so either may be a shelf and no true minimum.", "top_above_the_reactants_eV": {"rev-vdW-DF2": 0.85, "r²SCAN+rVV10": 0.77, "optB88-vdW": 1.03, "RPBE": 1.02, "range": "0.26 eV, 28% of their mean size (0.26 eV without RPBE)"}, "top_above_the_free_molecule_eV": {"rev-vdW-DF2": -0.51, "r²SCAN+rVV10": -0.76, "optB88-vdW": -0.42, "RPBE": 0.41, "range": "1.17 eV, 223% of their mean size (0.34 eV without RPBE)", "signs": "differ, but only by RPBE's"}, "reaction_energy_eV": {"rev-vdW-DF2": 0.42, "r²SCAN+rVV10": 0.21, "optB88-vdW": 0.59, "RPBE": 0.62, "range": "0.41 eV, 89% of their mean size (0.38 eV without RPBE)", "signs": "agree"}, "rates": {"about": "By transition-state theory, at kT/h over the highest in free energy of the top and the two sides, with no tunnelling, diffusion or count of equivalent paths. Where two fragments meet, a constant is per site, and is to be multiplied by both coverages. The adsorbate's atoms vibrate harmonically on a rigid slab, with imaginary modes and those under 50 cm⁻¹ raised to that, which understates the entropy of what is loosely bound.", "°C": [200, 300, 400], "forward": {"rev-vdW-DF2_zero_point_change_to_the_top_eV": -0.13, "rev-vdW-DF2_prefactor_over_the_top_at_300_°C_per_s": "4.4e+12", "log10_rate_constant_per_s": {"rev-vdW-DF2": [4.9, 6.3, 7.3], "r²SCAN+rVV10": [5.8, 7.0, 7.9], "optB88-vdW": [3.0, 4.7, 6.0], "RPBE": [3.1, 4.8, 6.0], "range": [2.8, 2.3, 1.9], "range_without_RPBE": [2.8, 2.3, 1.9]}}, "backward": {"rev-vdW-DF2_zero_point_change_to_the_top_eV": -0.01, "rev-vdW-DF2_prefactor_over_the_top_at_300_°C_per_s": "1.1e+13", "log10_rate_constant_per_s": {"rev-vdW-DF2": [8.5, 9.3, 9.9], "r²SCAN+rVV10": [7.2, 8.2, 9.0], "optB88-vdW": [8.4, 9.2, 9.8], "RPBE": [8.9, 9.6, 10.2], "range": [1.7, 1.4, 1.2], "range_without_RPBE": [1.3, 1.1, 0.9]}}, "from_the_gas": {"about": "Of an ideal gas that is trapped at every collision, and then either leaves or takes this step, on 15 sites a nm².", "collisions_per_site_and_s_at_10_Pa": [12000.0, 11000.0, 10000.0], "log10_chance_per_collision": {"rev-vdW-DF2": [-0.1, -0.4, -0.9], "r²SCAN+rVV10": [0.0, 0.0, 0.0], "optB88-vdW": [-0.4, -1.0, -1.5], "RPBE": [-8.9, -8.2, -7.7], "range": [8.9, 8.2, 7.7], "range_without_RPBE": [0.4, 1.0, 1.5]}}}, "in_rev-vdW-DF2": {"apart": {"CH3CHCH2*": "C to 1 Si (×2)", "CH2CHCH2*": "C to 1 Co and 1 Si; C to 1 Co; C to 1 Si", "H*": "H to 1 Co and 1 Si"}, "along_the_path": {"before": {"eV_against_the_top_on_the_structures_mesh": -0.12, "parting_C6–H8_Å": 1.19, "bonded": "C to 1 Si; C to 1 Co (×2); H to 1 Co"}, "top": {"eV_against_the_top_on_the_structures_mesh": 0.0, "parting_C6–H8_Å": 1.52, "bonded": "C to 1 Si; C to 1 Co (×2); H to 1 Co"}, "after": {"eV_against_the_top_on_the_structures_mesh": -0.21, "parting_C6–H8_Å": 2.23, "bonded": "C to 1 Si; C to 1 Co (×2); H to 1 Co and 1 Si"}}, "at_the_top": {"bonds_to_the_slab_Å": {"C1–Si(s)": [1.93], "C4–Co(s)": [2.13], "C6–Co(s)": [2.13], "H8–Co(s)": [1.56]}, "own_bonds_Å": {"C1–H2": 1.1, "C1–H3": 1.1, "C1–C4": 1.5, "C4–H5": 1.09, "C4–C6": 1.43, "C6–H7": 1.09, "C6–H9": 1.1}, "bader_charge_e": -0.71, "bader_charges_e": {"C1": -0.6, "H2": 0.03, "H3": 0.03, "C4": -0.13, "H5": 0.04, "C6": -0.1, "H7": 0.05, "H8": -0.09, "H9": 0.05}, "work_function_eV": {"clean": 5.09, "with_it": 4.51}, "d_band_centre_of_the_bonded_atoms_when_clean_eV": -1.17, "largest_move_of_a_slab_atom_Å": 0.29, "wavenumbers_cm-1": "790i 117 126 163 317 397 446 481 546 696 858 880 926 1018 1045 1094 1165 1204 1351 1384 1435 1769 2955 2992 3017 3030 3074", "structure_Å": "C1 0.00 0.00 1.90; H2 0.43 0.86 2.44; H3 -1.03 -0.17 2.24; C4 0.87 -1.22 1.94; H5 0.32 -2.17 1.98; C6 2.22 -1.22 2.40; H7 2.60 -0.31 2.86; H8 3.31 -1.30 1.34; H9 2.59 -2.14 2.86; Si(s) 0.27 0.27 0.01; Co(s) 2.19 -1.23 0.27"}}, "notes": ["No barrier was sought between the gas and its adsorbed state."], "run_times": ["a search for a fragment's poses with the learned potential PET-MAD (99 atoms): 543 s on 16 vCPUs (AMD EPYC).", "a search for a step's saddles with the learned potential PET-MAD (99 atoms): 1,491 s on 16 vCPUs (AMD EPYC).", "rev-vdW-DF2 search for a saddle and its ends in our DFT code, with the learned potential PET-MAD choosing the steps, 2 runs (99 atoms): 264 to 3,240 s each on 16 vCPUs (AMD EPYC, Intel Xeon).", "rev-vdW-DF2 relaxation of a slab in our DFT code (90 atoms): 25 s on 16 vCPUs (AMD EPYC).", "rev-vdW-DF2 single point on a slab in our DFT code, with a search for lower electronic states, 3 runs (90 to 99 atoms): 59 to 470 s each on 16 vCPUs (AMD EPYC, Intel Xeon).", "r²SCAN+rVV10 single point on a slab in our DFT code, with a search for lower electronic states, 2 runs (90 to 99 atoms): 132 to 349 s each on 16 vCPUs (AMD EPYC, Intel Xeon).", "optB88-vdW single point on a slab in our DFT code, with a search for lower electronic states, 2 runs (90 to 99 atoms): 49 to 154 s each on 16 vCPUs (AMD EPYC, Intel Xeon).", "RPBE single point on a slab in our DFT code, with a search for lower electronic states, 2 runs (90 to 99 atoms): 38 to 54 s each on 16 vCPUs (AMD EPYC).", "searches for saddles and their ends with a learned potential, and not DFT (99 atoms): 17 s on one shared H100.", "rev-vdW-DF2 force constants of an adsorbate by finite differences in our DFT code, 2 runs (99 atoms): 380 to 594 s each on 16 vCPUs (AMD EPYC)."]}